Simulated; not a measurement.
{"material": "amorphous SiO₂/largely crystalline HfO₂ with an oxide layer of 50% Dy and 50% V", "family": "dipole layers between amorphous silica and largely crystalline hafnia", "design": {"dopant": "Dy", "codopant": "V", "share": 50}, "added_cations_1e14_per_cm2": {"Dy": 3.63, "V": 3.63}, "method": "Learned potentials made this structure. NEP89 quenched the two films, and PET-MAD relaxed them, and then, with every mass set to 25 u, melted the middle of the stack at 5000 K, held it at 3200 K for 4.5 ps, cooled it to 1400 K in 9 ps and then to 100 K, and relaxed it. r²SCAN in our DFT code at 500 eV (PAW, Γ point, dipole correction) then relaxed it for up to 12 steps, towards 0.12 eV/Å. Atoms tagged 0 stayed where the potentials put them, and those tagged 2 moved as one body. The undoped stacks' and crystalline oxides' values were calculated beforehand in our DFT code, with the same PAW files. A threshold shift is the vacuum step of a blank, which is the same stack with a layer of HfO₂, less this stack's. The learned potential is poor for open 4f shells, so it melted Y in place of Dy, and only the DFT relaxation tells the two apart. There Dy is trivalent, with its 4f electrons held in the core, so their levels are left out of the gap.", "check_against_measurements": "This method missed its check: for six elements, differences between mean shifts were 0.32 V off, where 0.25 was allowed and predicting no change gives 0.44. That supports a large change's direction, and not its size. The other quantities are unchecked. Measured with Dy alone, in other stacks: about −0.25 V from a 1 nm cap, of which an unknown share reached the interface (Van Elshocht et al., Journal of Vacuum Science and Technology B 27, 209, 2009). No measured shift was compared for V.", "limits": "There is no silicon channel, gate metal or fixed charge, and the layer was put at the interface by hand. The potentials have no explicit long-range electrostatics. PET-MAD's energies favour large dipoles more than r²SCAN's do, so it probably exaggerates differences between layers. The slab's free faces can set its gap. The melt's height is fixed by an assumed volume for each oxide, which the added thickness mostly repeats.", "note": "This is one small glass. Its step scatters from glass to glass by 0.6 to 1.2 V, depending on the layer, so only the mean of many is a prediction. A state's shares are as our DFT code divides it among the atoms, and another division would give other shares.", "caution": "Some of these results are doubtful; see the notes after them.", "zero_of_the_shifts": "The blank only adds HfO₂ to HfO₂, which should shift nothing, yet its vacuum step lies 0.26 ± 0.05 V from that of the stack with no layer, for an unknown cause. So the zero of these shifts is unsure by about that much, and those from the blank were mostly more negative than the measured ones.", "threshold_shift_of_all_cells_V": {"mean": -0.297, "standard_error": 0.083, "cells": 126, "mean_from_the_stack_with_no_layer": -0.037}, "r2SCAN": {"vacuum_step_hafnia_less_silica_eV": -0.709, "slab_gap_eV": 1.863, "highest_filled_state_shares": {"O": 0.94, "Si": 0.0, "Hf": 0.04, "V": 0.0, "Dy": 0.01}, "lowest_empty_state_shares": {"O": 0.27, "Si": 0.0, "Hf": 0.01, "V": 0.72, "Dy": 0.0}, "threshold_shift_V": -0.207, "largest_force_left_eV_per_angstrom": 0.352, "dopants": {"Dy": {"effective_coordination_number": 4.96, "oxygen_bond_angstrom": 2.262, "share_of_its_oxygens_on_Si": 0.35, "share_of_its_oxygens_on_Hf": 0.59}, "V": {"effective_coordination_number": 3.82, "oxygen_bond_angstrom": 1.724, "share_of_its_oxygens_on_Si": 0.07, "share_of_its_oxygens_on_Hf": 0.71}}, "Si_O_Si_bridges": 44, "oxygens_on_one_Si": 8, "O_O_bonds": 0}, "structure_from_the_learned_potentials": {"cell_angstrom": [10.5, 10.5, 30.0], "elements": "O O O O O O O O O O Si O O Si O Si O Si Si Si O O Si O Si Si O O O O O O O O O Si Si Si Si O O O O Si Si Si Si O O O O O O Si O Si Si Si O Si Si O O O Si O O O O O O O O O Hf O O Hf O O O O Hf Hf O Hf Hf O O O O O O O Hf Hf Hf O O O Hf O O O O Hf O O O O O Hf Hf O O O O Hf O O O Hf Hf O O Hf Hf O O O Hf O Hf O O Hf Hf O Hf O Hf O O O V O Dy O O O O V Dy Dy O O O O O Dy V O O O O O V O", "tags": "111111010110011001101100110001111110100000001100101011010100010101000000212212122222111121121111122112211112221212222211212122112222211111212211111111111111111111111111", "positions_angstrom": [[1.001, 2.851, 11.721], [0.04, 8.664, 16.696], [9.495, 9.818, 10.956], [1.226, 0.509, 10.224], [9.7, 5.353, 11.293], [8.363, 2.286, 14.269], [4.453, 9.65, 6.946], [7.479, 0.639, 16.222], [8.537, 1.467, 6.498], [8.317, 7.396, 10.444], [3.054, 5.761, 11.945], [7.376, 3.233, 5.185], [0.946, 4.693, 7.187], [2.464, 2.828, 12.476], [5.921, 0.202, 10.871], [6.876, 3.673, 9.108], [5.668, 2.308, 6.71], [6.258, 10.178, 12.397], [1.681, 2.043, 10.42], [7.638, 4.477, 6.226], [7.465, 4.79, 10.117], [6.982, 2.127, 9.573], [7.037, 1.801, 5.97], [3.736, 7.984, 9.005], [7.093, 1.55, 14.882], [10.372, 10.267, 9.707], [4.227, 7.091, 6.599], [0.634, 2.072, 6.778], [2.06, 8.692, 7.08], [7.49, 5.214, 14.998], [3.228, 4.269, 12.702], [3.71, 5.766, 10.444], [7.568, 9.208, 12.351], [6.048, 2.664, 15.575], [10.426, 5.335, 13.831], [10.15, 5.696, 7.21], [8.794, 8.484, 11.581], [1.544, 3.213, 7.516], [5.978, 0.838, 9.357], [6.539, 0.26, 5.593], [0.088, 8.867, 8.912], [5.784, 6.479, 8.575], [7.687, 3.846, 7.724], [4.573, 2.698, 7.836], [5.294, 7.586, 12.56], [4.695, 6.882, 9.728], [0.469, 8.68, 7.33], [9.09, 5.178, 6.085], [5.533, 7.487, 10.957], [5.279, 3.87, 8.75], [9.838, 7.667, 12.533], [10.352, 9.984, 6.554], [3.157, 2.062, 11.19], [6.787, 6.678, 14.985], [9.738, 0.863, 8.685], [10.491, 6.141, 12.481], [5.798, 6.813, 6.968], [8.73, 5.844, 10.117], [4.536, 1.378, 8.792], [9.944, 0.983, 7.084], [3.575, 8.362, 7.416], [3.978, 6.676, 12.919], [6.461, 5.6, 6.139], [6.514, 6.896, 13.353], [6.073, 9.755, 6.809], [6.359, 0.767, 13.602], [9.519, 5.755, 8.704], [6.605, 8.215, 6.657], [3.15, 3.108, 7.175], [6.627, 10.364, 8.225], [1.504, 2.949, 9.104], [10.481, 7.232, 6.813], [4.617, 1.395, 22.998], [1.492, 0.159, 18.837], [1.115, 8.116, 24.388], [1.112, 9.37, 22.804], [6.46, 0.255, 21.178], [6.364, 5.532, 23.287], [5.968, 2.803, 20.754], [1.117, 6.645, 23.0], [6.363, 4.157, 24.757], [8.111, 9.372, 22.805], [9.865, 5.534, 23.287], [4.617, 2.865, 24.389], [2.728, 8.114, 21.009], [1.292, 3.395, 20.766], [9.648, 7.747, 18.389], [2.926, 1.333, 16.491], [8.114, 6.648, 22.997], [4.867, 1.404, 18.59], [2.842, 5.245, 21.146], [1.118, 4.119, 22.808], [9.811, 10.263, 21.064], [3.312, 2.821, 20.492], [2.015, 6.512, 19.708], [1.283, 9.729, 20.614], [3.617, 10.449, 17.853], [2.867, 1.717, 24.815], [2.864, 4.158, 24.766], [3.16, 4.356, 15.763], [6.893, 9.256, 16.969], [9.86, 1.719, 24.815], [2.867, 6.969, 24.815], [0.641, 6.329, 18.009], [5.331, 6.347, 15.61], [8.146, 2.804, 20.934], [5.791, 4.634, 18.701], [6.364, 9.409, 24.763], [8.115, 1.4, 22.989], [4.615, 6.647, 22.996], [2.857, 0.383, 21.251], [9.862, 0.282, 23.288], [4.695, 4.426, 20.452], [6.364, 6.966, 24.814], [9.865, 6.968, 24.813], [4.621, 9.372, 22.802], [4.612, 4.12, 22.806], [2.864, 0.283, 23.287], [0.612, 8.054, 19.751], [0.521, 2.888, 18.951], [1.114, 1.395, 23.004], [7.966, 9.432, 20.568], [4.616, 8.116, 24.387], [8.616, 9.617, 18.46], [2.865, 9.41, 24.756], [8.115, 2.866, 24.384], [4.669, 1.205, 20.584], [4.414, 9.628, 19.632], [8.115, 4.124, 22.802], [6.369, 1.716, 24.812], [8.114, 8.117, 24.388], [9.863, 4.16, 24.759], [6.367, 0.28, 23.287], [8.35, 4.392, 19.786], [0.627, 4.301, 16.538], [9.937, 4.567, 18.397], [7.01, 6.251, 19.403], [4.364, 6.774, 19.7], [1.115, 2.868, 24.392], [6.205, 8.143, 21.016], [2.866, 5.53, 23.292], [9.86, 9.41, 24.76], [6.259, 5.479, 21.199], [8.83, 3.239, 17.232], [1.632, 8.375, 16.213], [8.563, 6.115, 17.952], [6.706, 2.737, 17.891], [1.946, 6.776, 15.679], [2.0, 9.73, 15.086], [8.565, 7.534, 20.178], [7.502, 7.991, 15.596], [1.882, 1.001, 15.242], [9.948, 1.171, 18.048], [5.066, 4.47, 14.751], [5.064, 9.154, 12.875], [8.121, 1.631, 19.307], [0.384, 1.345, 15.834], [2.427, 2.014, 13.866], [2.796, 5.169, 18.263], [9.286, 3.996, 15.066], [2.07, 5.21, 16.685], [10.045, 2.589, 21.365], [0.492, 5.174, 20.242], [1.546, 6.262, 11.939], [2.61, 8.549, 17.561], [6.582, 7.909, 18.369], [4.54, 8.199, 20.626], [5.014, 9.734, 16.734]]}, "structure_after_r2SCAN": {"cell_angstrom": [10.5, 10.5, 30.0], "elements": "O O O O O O O O O O Si O O Si O Si O Si Si Si O O Si O Si Si O O O O O O O O O Si Si Si Si O O O O Si Si Si Si O O O O O O Si O Si Si Si O Si Si O O O Si O O O O O O O O O Hf O O Hf O O O O Hf Hf O Hf Hf O O O O O O O Hf Hf Hf O O O Hf O O O O Hf O O O O O Hf Hf O O O O Hf O O O Hf Hf O O Hf Hf O O O Hf O Hf O O Hf Hf O Hf O Hf O O O V O Dy O O O O V Dy Dy O O O O O Dy V O O O O O V O", "tags": "111111010110011001101100110001111110100000001100101011010100010101000000212212122222111121121111122112211112221212222211212122112222211111212211111111111111111111111111", "positions_angstrom": [[0.968, 2.784, 11.7], [-0.084, 9.022, 16.449], [9.492, 9.821, 10.958], [1.244, 0.478, 10.192], [9.698, 5.374, 11.281], [8.246, 2.421, 13.943], [4.453, 9.65, 6.946], [7.325, 0.959, 16.043], [8.537, 1.467, 6.498], [8.306, 7.409, 10.427], [3.009, 5.815, 11.832], [7.376, 3.233, 5.185], [0.946, 4.693, 7.187], [2.452, 2.857, 12.411], [5.878, 0.161, 10.832], [6.876, 3.673, 9.108], [5.668, 2.308, 6.71], [6.218, 10.182, 12.362], [1.674, 2.014, 10.398], [7.638, 4.477, 6.226], [7.462, 4.795, 10.114], [6.978, 2.127, 9.578], [7.037, 1.801, 5.97], [3.736, 7.984, 9.005], [6.976, 1.785, 14.646], [10.366, 10.263, 9.705], [4.227, 7.091, 6.599], [0.634, 2.072, 6.778], [2.06, 8.692, 7.08], [7.968, 5.511, 14.842], [3.127, 4.336, 12.561], [3.741, 5.753, 10.379], [7.531, 9.209, 12.324], [5.956, 2.966, 15.234], [10.752, 5.304, 13.68], [10.15, 5.696, 7.21], [8.775, 8.493, 11.574], [1.544, 3.213, 7.516], [5.978, 0.838, 9.357], [6.539, 0.26, 5.593], [0.088, 8.867, 8.912], [5.784, 6.479, 8.575], [7.687, 3.846, 7.724], [4.573, 2.698, 7.836], [5.278, 7.591, 12.523], [4.702, 6.893, 9.707], [0.469, 8.68, 7.33], [9.09, 5.178, 6.085], [5.522, 7.521, 10.929], [5.279, 3.87, 8.75], [9.807, 7.671, 12.533], [10.352, 9.984, 6.554], [3.156, 2.09, 11.134], [6.987, 6.772, 14.901], [9.738, 0.863, 8.685], [10.559, 6.196, 12.396], [5.798, 6.813, 6.968], [8.72, 5.856, 10.11], [4.536, 1.378, 8.792], [9.944, 0.983, 7.084], [3.575, 8.362, 7.416], [3.966, 6.653, 12.863], [6.461, 5.6, 6.139], [6.461, 6.815, 13.287], [6.073, 9.755, 6.809], [6.257, 0.835, 13.485], [9.519, 5.755, 8.704], [6.605, 8.215, 6.657], [3.15, 3.108, 7.175], [6.627, 10.364, 8.225], [1.504, 2.949, 9.104], [10.481, 7.232, 6.813], [4.467, 1.764, 22.626], [1.326, 0.376, 18.453], [0.965, 8.485, 24.015], [0.962, 9.739, 22.432], [6.307, 0.612, 20.824], [6.213, 5.9, 22.915], [5.815, 3.136, 20.35], [0.967, 7.013, 22.627], [6.213, 4.526, 24.385], [7.961, 9.741, 22.432], [9.714, 5.902, 22.915], [4.466, 3.233, 24.017], [2.584, 8.467, 20.67], [1.16, 3.773, 20.397], [9.489, 8.074, 18.1], [2.752, 1.921, 16.523], [7.964, 7.016, 22.625], [4.746, 1.632, 18.222], [2.675, 5.603, 20.773], [0.967, 4.487, 22.435], [9.67, 10.616, 20.682], [3.17, 3.171, 20.114], [1.949, 6.934, 19.31], [1.13, 10.028, 20.269], [3.446, 10.641, 17.529], [2.716, 2.086, 24.443], [2.714, 4.526, 24.393], [3.093, 4.689, 15.413], [6.742, 9.527, 16.675], [9.71, 2.087, 24.442], [2.716, 7.337, 24.443], [0.609, 6.785, 17.518], [5.607, 6.33, 15.634], [8.003, 3.135, 20.608], [5.633, 4.937, 18.366], [6.214, 9.777, 24.39], [7.965, 1.769, 22.616], [4.464, 7.015, 22.624], [2.692, 0.73, 20.872], [9.712, 0.651, 22.916], [4.54, 4.774, 20.108], [6.213, 7.334, 24.442], [9.714, 7.337, 24.441], [4.47, 9.74, 22.43], [4.461, 4.488, 22.434], [2.714, 0.651, 22.915], [0.404, 8.317, 19.508], [0.357, 3.153, 18.649], [0.963, 1.764, 22.632], [7.807, 9.778, 20.239], [4.466, 8.485, 24.015], [8.455, 9.913, 18.134], [2.715, 9.778, 24.384], [7.964, 3.235, 24.011], [4.512, 1.542, 20.204], [4.299, 9.929, 19.315], [7.964, 4.493, 22.429], [6.219, 2.084, 24.44], [7.963, 8.485, 24.016], [9.713, 4.528, 24.386], [6.217, 0.648, 22.914], [8.195, 4.66, 19.378], [0.6, 4.538, 16.316], [9.83, 4.853, 18.02], [6.88, 6.498, 19.022], [4.265, 7.107, 19.446], [0.964, 3.236, 24.019], [6.068, 8.519, 20.773], [2.715, 5.898, 22.92], [9.709, 9.778, 24.387], [6.147, 5.818, 20.834], [8.758, 3.442, 16.919], [1.52, 8.501, 16.305], [8.484, 6.417, 17.636], [6.564, 3.013, 17.616], [1.978, 7.13, 15.388], [2.165, 10.09, 15.604], [8.366, 7.869, 19.85], [7.467, 8.256, 15.359], [1.864, 1.329, 15.28], [9.752, 1.452, 17.751], [4.983, 4.76, 14.443], [5.05, 9.142, 12.879], [7.962, 1.904, 19.017], [0.275, 1.71, 15.555], [2.542, 2.064, 13.796], [2.717, 5.474, 17.929], [9.427, 3.969, 14.774], [2.005, 5.515, 16.372], [9.894, 2.987, 21.041], [0.382, 5.524, 19.754], [1.552, 6.438, 11.707], [2.512, 8.566, 17.696], [6.434, 8.2, 18.068], [4.425, 8.545, 20.374], [4.85, 9.948, 16.402]]}, "notes_on_the_results": {"known_limit": "Where our DFT code holds a lanthanide's 4f shell in the core, it uses pslibrary's PAW files with an added f projector. That projector was set by agreement with VASP, so a repeat in VASP isn't wholly independent. "}, "run_times": ["melt and quench of 2 cells with the learned potential PET-MAD, 64 runs (168 atoms): 2,543 to 5,725 s each on 4 vCPUs (AMD EPYC, Intel Xeon).", "r²SCAN relaxation in our DFT code, 128 runs (168 atoms): 115 to 1,198 s each on 16 vCPUs (AMD EPYC, Intel Xeon).", "HSE06 single point in our DFT code, 4 runs (168 atoms): 693 to 1,513 s each on 16 vCPUs (AMD EPYC, Intel Xeon)."]}